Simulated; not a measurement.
{"formula": "C20H14MnO10", "space_group": "P-1", "property": "magnetic ground state among collinear orders", "method": {"name": "r²SCAN+rVV10", "program": "dft", "known_error": "On insulators without a U in our tests, it told rightly whether a magnet has a net moment or is an antiferromagnet in 124 of 135, missed measured ordered moments by 0.4 μB on average, and gave an order to 9 of 22 that really have none. Its competing phases and elements may have used any of our builds. Put on one zero, their energies agreed within 0.13 meV per atom in nine of ten, but about one magnetic run in fifty ended in another state."}, "notes": ["The moments are spins alone, and a site's is that within a sphere whose radius is about 0.4 of its atom's shortest bond.", "Without a U, the gap in r²SCAN+rVV10 of a compound with moments on an open d shell can be several times too narrow."], "caution": "Some of these results are doubtful; see the notes after them.", "structure": {"cell": {"a": 6.58, "b": 6.721, "c": 10.326, "alpha": 94.7, "beta": 90.73, "gamma": 112.52}, "sites": [["Mn", "1a", 0, 0, 0], ["H", "2i", 0.1253, 0.6791, 0.9226], ["H", "2i", 0.1321, 0.4198, 0.0755], ["H", "2i", 0.0893, 0.6876, 0.4589], ["H", "2i", 0.1655, 0.6853, 0.6962], ["H", "2i", 0.1567, 0.1937, 0.3752], ["H", "2i", 0.2233, 0.7068, 0.233], ["H", "2i", 0.4573, 0.2514, 0.2225], ["C", "2i", 0.2274, 0.1916, 0.756], ["C", "2i", 0.2519, 0.7105, 0.4969], ["C", "2i", 0.2951, 0.71, 0.628], ["C", "2i", 0.3222, 0.2228, 0.4105], ["C", "2i", 0.3684, 0.2246, 0.5421], ["C", "2i", 0.3863, 0.7339, 0.2727], ["C", "2i", 0.4201, 0.7414, 0.409], ["C", "2i", 0.4459, 0.2379, 0.8092], ["C", "2i", 0.4898, 0.2481, 0.953], ["C", "2i", 0.4918, 0.2561, 0.326], ["O", "2i", 0.007, 0.2975, 0.1055], ["O", "2i", 0.0585, 0.1542, 0.8161], ["O", "2i", 0.2, 0.1904, 0.6243], ["O", "2i", 0.3232, 0.6242, 0.0015], ["O", "2i", 0.3422, 0.1273, 0.02]], "relaxed_in": "r²SCAN+rVV10", "starting_structure": "a measured one from the Crystallography Open Database"}, "values": {"magnetic_order": "ferromagnetic", "kind_of_order_is_decided_in_this_method": false, "net_moment_μB_per_formula_unit": 5.0, "magnetisation_T": 0.14, "site_moments_μB": {"Mn": 4.14}, "list_of_orders": [{"order": "spins opposed in all of the Mn–Mn pairs at 6.58 Å, none at 6.72 Å and none at 10.33 Å", "energy_meV_per_magnetic_atom": -0.4}, {"order": "spins opposed in all of the Mn–Mn pairs at 6.58 Å, none at 6.72 Å and all at 10.33 Å", "energy_meV_per_magnetic_atom": -0.3}, {"order": "spins opposed in none of the Mn–Mn pairs at 6.58 Å, all at 6.72 Å and all at 10.33 Å", "energy_meV_per_magnetic_atom": -0.3}, {"order": "spins opposed in none of the Mn–Mn pairs at 6.58 Å, all at 6.72 Å and none at 10.33 Å", "energy_meV_per_magnetic_atom": -0.3}, {"order": "parallel spins", "energy_meV_per_magnetic_atom": 0}]}, "ground_state": {"method": "r²SCAN+rVV10", "program": "dft", "energy_above_hull_meV_per_atom": 192}, "notes_on_the_results": {"notes": ["By their coarse meshes of k-points, the list's energies can be several meV off.", "The lowest orders that were compared lie within 1 meV per magnetic atom of each other, so in this method the crystal would order only below about 10 K, if at all, unless other pairs of spins couple more strongly.", "Its volume ends 6% smaller than in the measured structure from which it began. The calculation leaves out thermal and zero-point expansion.", "The magnetic order is undecided, since the lowest states are too close to rank with confidence. One of them has opposed spins and no net moment, and the values are for another.", "No state is clearly lower than this one, of those found from eight collinear starts. The list's distances and energies, per Mn, are from rougher runs with fewer k-points, on the structure relaxed from parallel spins. With the full k-points, and relaxed only where that promised a gain, the best other state lies 0.3 meV per Mn lower. That is so slight that parallel spins are shown by convention. The gap depends on the order: in r²SCAN+rVV10 and on the same k-points, another state, with opposed spins and no net moment, has a gap that is 0.06 eV wider. The list leaves out further states, from −0.1 up.", "Holding a net 1 μB per Mn in place of 5 costs 2.0 eV with no atom moved, so that wasn't relaxed. Holding a net 3 μB per Mn in place of 5 costs 1.6 eV with no atom moved, so that wasn't relaxed."]}}